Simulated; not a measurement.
{"formula": "Yb2BeSi3", "space_group": "Fmmm", "property": "electric field gradients and quadrupole couplings", "method": {"name": "r²SCAN", "program": "dft", "known_error": "In our tests on 74 crystals, 83 quadrupole couplings of various elements lay typically 10% from the measured ones, and within 25% four times in five, though small ones can be far off."}, "notes": ["The gradients are for atoms at rest. Vzz is the tensor's principal value of largest size. A coupling is the size of eQVzz/h, for the isotope's tabulated quadrupole moment Q (Stone, IAEA, INDC(NDS)-0833, 2021). A site's number counts its element's sites in the structure's order.", "Spin–orbit coupling is left out, which can move the gradients at and beside Yb. In our tests it moved some heavy elements' by next to nothing, and Bi's in Bi₂Se₃ by over half.", "The remaining notes are on the crystal's structure and ground state.", "r²SCAN binds trivalent Yb too weakly, by about 0.6 eV for each Yb atom beyond its usual error, and divalent YbCl₂ by 0.4, in our tests against measurement. It also puts Yb's filled 4f levels too high, which narrows the gap of a compound of divalent Yb or closes it."], "caution": "Some of these results are doubtful; see the notes after them.", "values": {"sites": {"Yb1": {"Vzz_1e21_V_per_m2": null}, "Yb2": {"Vzz_1e21_V_per_m2": null}, "Be": {"Vzz_1e21_V_per_m2": 0.19, "asymmetry": 0.12, "Vzz_axis": "along b", "isotope": "9Be", "quadrupole_coupling_size_MHz": 0.244, "highest_NQR_line_MHz": 0.122}, "Si1": {"Vzz_1e21_V_per_m2": 2.35, "asymmetry": 0.29}, "Si2": {"Vzz_1e21_V_per_m2": 2.13, "asymmetry": 0.06}}}, "structure": {"cell": {"a": 7.81, "b": 8.162, "c": 13.53}, "sites": [["Yb", "8f", 0.25, 0.25, 0.25], ["Yb", "8h", 0, 0.2439, 0], ["Be", "8i", 0, 0, 0.3333], ["Si", "8i", 0, 0, 0.1721], ["Si", "16n", 0.2396, 0, 0.4139]], "relaxed_in": "r²SCAN", "starting_structure": "a guess, made by putting other elements into another crystal's structure, and relaxing or resizing it with learned potentials"}, "ground_state": {"method": "r²SCAN", "program": "dft", "energy_above_hull_meV_per_atom": 0, "magnetic_order": "none"}, "notes_on_the_results": {"notes": ["In 10²¹ V/m², Vzz comes out as −2.93 (asymmetry 0.82) at Yb1 and −3.04 (asymmetry 0.60) at Yb2. That isn't given as a value, since the f shell may be partly filled, and this calculation can't be relied on for which of its orbitals are filled.", "At Si1 and Si2, a coarser mesh of k-points may change the gradient by up to a quarter, or by 0.04 × 10²¹ V/m² where it is small.", "Where the asymmetry is near 1, Vzz's sign and axis say little.", "The remaining notes are on the crystal's structure and ground state.", "Spin–orbit coupling takes the ground state's density of states at the Fermi level from 0.53 to 1.55 per eV per atom. So large a change may come from a sharp peak, and is then unreliable."]}, "run_times": {"this_property": ["r²SCAN single point with electric field gradients (12 atoms, 972 k-points): 36 s on 16 vCPUs (Intel Xeon).", "r²SCAN single point with electric field gradients (12 atoms, 384 k-points): 59 s on 4 vCPUs (Intel Xeon).", "Together these used 14 vCPU-minutes."]}}